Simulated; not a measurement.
{"formula": "ScRhIrSi2", "space_group": "I-4m2", "property": "phonon-limited electrical resistivity", "method": {"name": "Harmonic phonons and their coupling to the electrons by linear response in PBEsol, with spin–orbit coupling, and then the Boltzmann equation, whose result our own script scales to the converged plasma energy", "program": "dft", "known_error": "In our tests on 16 heavy metals it gave 0.6 to 1.3 times the measured resistivities, and typically 0.85 times."}, "notes": ["Rh and Ir are ordered here on sites with like surroundings, over which a real sample may mix them at random. The resistivity is the ordered model's. Scattering by disorder is left out, and can far outweigh the phonons', so the disordered alloy's may be many times higher.", "The mesh of phonons stands for a supercell 11 Å wide. The electrons' smearing of 0.4 eV, with which the phonons were calculated, can hide a weak charge-density wave. For the sums over the Fermi surface, the phonons and their coupling were interpolated onto a much denser mesh.", "The resistivity that is given without an axis is the inverse of the conductivity's mean over directions, the mean free path is a mean too, and the plasma energy a root mean square.", "In our tests on 19 superconductors, which were without spin–orbit coupling, λ in PBEsol missed the value inferred from experiment by a factor of 1.4 on average.", "It's in PBEsol since we don't run r²SCAN's linear response with spin–orbit coupling."], "caution": "Some of these results are doubtful; see the notes after them.", "structure": {"cell": {"a": 3.987, "c": 9.75}, "sites": [["Sc", "2a", 0, 0, 0], ["Rh", "2c", 0, 0.5, 0.25], ["Ir", "2d", 0, 0.5, 0.75], ["Si", "4e", 0, 0, 0.3803]], "relaxed_in": "r²SCAN", "starting_structure": "a calculated one from the Open Quantum Materials Database"}, "values": {"resistivity_300K_microohm_cm": 19, "resistivity_by_axis_300K_microohm_cm": {"a": 27, "c": 12}, "resistivity_rise_300K_percent_per_K": 0.38, "resistivity_77K_microohm_cm": 2.8, "resistivity_of_8nm_wire_along_best_of_three_axes_300K_microohm_cm": 23, "current_weighted_mean_free_path_300K_nm": 8.4, "drude_lifetime_300K_fs": 13, "electronic_thermal_conductivity_by_wiedemann_franz_300K_W_per_m_K": 38, "plasma_energy_eV": 4.4, "plasma_energy_by_axis_eV": {"a": 3.8, "c": 5.3}, "root_mean_square_fermi_speed_1e6_m_per_s": 0.51, "states_of_both_spins_at_fermi_level_per_eV_per_atom": 0.43, "electron_phonon_coupling_lambda": 0.32, "transport_electron_phonon_coupling": 0.35, "phonon_energy_below_which_half_of_the_transport_coupling_lies_meV": 18, "phonon_energy_below_which_half_of_the_resistivity_at_77K_lies_meV": 17}, "ground_state": {"method": "r²SCAN", "program": "dft", "energy_above_hull_meV_per_atom": 0, "magnetic_order": "none"}, "notes_on_the_results": {"notes": ["The values aren't for the structure given, but for the one to which it relaxes again in PBEsol without spin–orbit coupling, where its volume is 1.2% smaller.", "The density of states is averaged over much less than 0.1 eV, and a mean over that range differs from it.", "In μΩ cm, the resistivity is 1207 times the transport coupling, λ_tr, over the square of the plasma energy in eV, times 0.93 for how fully 300 K excites the phonons, and times 0.95 for the rest: the current favours the states that scatter least, and the bands change within kT of the Fermi level. The rise with temperature and the value at 77 K are by Ziman's formula, which at 77 K lay 10 to 80% above the full Boltzmann equation in our tests.", "The wire is a square one along c, the best of three directions at right angles, whose walls scatter every electron diffusely. Wires in other directions may differ: in our two tests on cubic metals, they gave up to 7% more in NiAl, and about twice as much in ReO₃.", "The mean free path isn't scaled to the converged plasma energy, and its convergence with the mesh for the Fermi surface wasn't checked. With an eighth of the points on the mesh for the Fermi surface, the resistivity comes out within 1%, and the wire's differs by 1%. The full mesh's density of states is within 3% of the converged one. The phonons' own mesh wasn't refined. At q = (0.5, 0, 0.5) in the reciprocal axes of the cell that is given, where a distortion would double the primitive cell, the phonons are merely interpolated, so an instability there could be missed."]}, "run_times": {"this_property": ["PBEsol single point, 2 runs (5 atoms): 4 s (128 k-points) and 10 s (1,125 k-points) on 4 vCPUs (Intel Xeon).", "PBEsol relaxation (5 atoms, 512 k-points, 6 steps): 13 s on 4 vCPUs (Intel Xeon).", "PBEsol+SOC DFPT electron–phonon coupling with its ground state, Boltzmann resistivity and Eliashberg equations (5 atoms, 432 k-points, 16-point q-mesh, 8,192-point fine k- and q-mesh): 96 min on 60 vCPUs (Intel Xeon).", "Together these used 96 vCPU-hours."]}}